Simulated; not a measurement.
{"film": "hydrogenated amorphous carbon (a-C:H) with 36% H", "gas": "HF", "bond": "C=C", "reaction": "C=C + HF → C(F)–CH, an addition that leaves a single bond", "method": "Plane-wave PAW DFT in VASP 6.6.1, at Γ, in fixed periodic cells with one molecule and no spin. The learned potential PET-MAD, with D3(BJ), proposed paths from each bond's roomiest sides, chose the bonds that DFT repeats, and chose the optimiser's steps. r²SCAN+rVV10 converged every minimum and saddle on its own forces at 400 eV, and relaxed down both sides of each saddle. Vibrations, and the energies that an outcome or a doubt quotes, are also at those settings. The other energies are single points at those structures, at 600 eV and with harder PAW datasets for most non-metals, in r²SCAN+rVV10, r²SCAN, rev-vdW-DF2 and PBE0-D3(BJ), of which the last three may prefer other structures. The top and the products were also tried as a triplet and with opposed spins, in r²SCAN+rVV10.", "cells": "The film is modelled by 5 periodic cells, with no surface, which were chosen from 12 for a low energy and a wide gap. Each was built from chosen groups, with no dangling bond, by Wooten, Winer and Weaire's bond switching on our own rough springs, at a chosen 1.75 g/cm³, so its chemistry is assumed, and a deposited film has more defects. The learned potential PET-MAD-S 1.6 then relaxed each, with or without a brief anneal, and kept whichever of 20 or more local disturbances lowered it, and r²SCAN+rVV10 relaxed it to zero stress. This record uses 3 of them, with their atoms relaxed again in VASP.", "atoms_in_a_cell": {"C": 96, "H": 54}, "check_against_measurements": "These reactions missed our check against the literature, which is thin, and covers only H₂O and H₂ at Si–O, Ge–O, Si–Si and Si–N. With zero-point energies, r²SCAN+rVV10's lowest energies of reaction were 0.5 to 1.6 eV under four measured enthalpies, in silica, a sodium silicate and amorphous silicon, with one sign right. That mean error of 1.1 eV, or 530% of their size, misses both our first mark of 35% and the looser 0.3 eV that replaced it. Looking afterwards, we found each measured value between our lowest and typical ones, so these quickly made cells' most strained bonds are probably weaker than those that such measurements see. Only two of three measured orders were right, as H₂ came out harder to free from silicon than from its nitride. Two barriers met their mark of 25% on average, which says little: H₂'s release from silicon was 36% too high, and SiO₂'s typical barrier for H₂O matched a value that a model only extrapolates from the growth of cracks.", "known_errors": "In 14 such reactions of small molecules, all four functionals put the top too low against CCSD(T), by 0.16 to 0.23 eV on average (12 to 18%). So their agreement doesn't bound the error, and a rate may be 10³ to 10⁴ times too high at 25 °C, though tunnelling would raise the true one. Their energies of reaction were 0.03 to 0.05 eV off (4 to 8%). At 26 bonds in films, none of them a sulphide or selenide, our second DFT code agreed in r²SCAN+rVV10 to about 0.01 eV (1 to 2%). So did a 2×2×2 mesh, but for In₂O₃ and silicon's Si–Si, where it was 0.05 to 0.08 eV higher (3 to 13%). The search can miss the molecule's lowest pose near a bond, which leaves a barrier too low. The rest is by the learned potential. In a cell twice as wide, tops moved by 0.05 eV on average (3%) and products by 0.08 eV (13%), mostly down. The choice of random bonds leaves a typical value unsure by about 0.2 eV (11% of a top, and 27% of an energy of reaction), and a lowest value depends on these cells' few most strained bonds. In eight cases of silicon's compounds with no metal, a search with twice the effort moved no lowest or median top or energy of reaction by over 0.07 eV (7% of their mean size).", "definitions": "The molecule H–Y splits across one of the film's bonds M–X, to give M–Y and X–H. Here M is C, X is C, and Y is the molecule's F. Energies over the free gas include the strain of making room in a cell of fixed volume, which a surface would spare, and which can outweigh the bonds' own energies in a dense film or for a large molecule. The molecule reacts alone, inside the film. A second molecule, a surface, a charge or a radical can lower the barrier greatly. Other reactions, as where H goes to an atom that isn't bonded to M, weren't searched, and may be easier or end lower. These products too may lie lower once they have moved further apart. The top is the path's highest saddle, and the barrier counts from the lowest minimum found before it, which is usually the intact molecule near the bond or bound to M. Its way through the film to that minimum isn't included, and may be the slower step. The potential also proposed other forms of the molecule and of the products near the path's two ends, and the ways between those and the path weren't followed. The energy of reaction is that of the products' lowest form found. Where the film relaxed lower once the gas was taken away, energies count from that. Rates are for one bond, by harmonic transition-state theory, with no tunnelling or back reaction. Only the molecule, M, X and X's own H vibrate, none more softly than 60 cm⁻¹. A prefactor goes with the barrier as given, and so holds the zero-point term. The rate at 1 bar is the rate once there times the chance that a molecule is there, in equilibrium with an ideal gas, and free energies have each gas at 1 bar. The film needn't last at these temperatures.", "search": "The cells have 116 such bonds, counting each from both ends. The potential searched 24 at random, and 24 more whose tops or products were their cell's lowest in a quicker look at the rest. At the random ones it found a saddle at 22 and products that didn't last at 2. Those counts aren't DFT's.", "summary_eV": {"the lowest top over the free gas": {"r²SCAN+rVV10": 0.49, "r²SCAN": 0.68, "rev-vdW-DF2": 0.55, "PBE0-D3(BJ)": 0.81, "note": "M and X stay bonded."}, "the barrier at the bond with the lowest top": {"r²SCAN+rVV10": 0.92, "r²SCAN": 0.94, "rev-vdW-DF2": 0.87, "PBE0-D3(BJ)": 1.12, "note": "M and X stay bonded."}, "the lowest energy of reaction": {"r²SCAN+rVV10": -1.34, "r²SCAN": -1.18, "rev-vdW-DF2": -1.16, "PBE0-D3(BJ)": -1.29, "note": "M and X stay bonded."}, "a typical top over the free gas": {"r²SCAN+rVV10": 1.74, "r²SCAN": 1.93, "rev-vdW-DF2": 1.77, "PBE0-D3(BJ)": 2.04, "note": "It's over 3 bonds. M and X stay bonded at 3 of them."}, "a typical barrier": {"r²SCAN+rVV10": 1.74, "r²SCAN": 1.76, "rev-vdW-DF2": 1.67, "PBE0-D3(BJ)": 1.91, "note": "It's over 3 bonds. M and X stay bonded at 3 of them."}, "a typical energy of reaction": {"r²SCAN+rVV10": 0.1, "r²SCAN": 0.28, "rev-vdW-DF2": 0.26, "PBE0-D3(BJ)": 0.22, "note": "It's over 3 bonds. M and X stay bonded at 3 of them."}}, "methods_agree_on": {"the sign of the lowest energy of reaction": true, "the sign of a typical energy of reaction": true, "the order of the bonds' tops": true, "the order of their energies of reaction": true}, "bonds": [{"cell": 1, "atoms_M_and_X": [11, 36], "chosen_for": "a low top", "outcome": "The path has one saddle. M and X stay bonded in the products.", "over_the_free_gas_and_the_bare_film_eV": {"before the top": {"r²SCAN+rVV10": -0.43, "r²SCAN": -0.26, "rev-vdW-DF2": -0.32, "PBE0-D3(BJ)": -0.32}, "top": {"r²SCAN+rVV10": 0.49, "r²SCAN": 0.68, "rev-vdW-DF2": 0.55, "PBE0-D3(BJ)": 0.81}, "products": {"r²SCAN+rVV10": -0.85, "r²SCAN": -0.68, "rev-vdW-DF2": -0.71, "PBE0-D3(BJ)": -0.7}}, "barrier_eV": {"r²SCAN+rVV10": 0.92, "r²SCAN": 0.94, "rev-vdW-DF2": 0.87, "PBE0-D3(BJ)": 1.12}, "r²SCAN+rVV10": {"zero-point_energies_to_add_eV": {"before the top": 0.07, "top": 0.0, "products": 0.15}, "top's_imaginary_wavenumber_with_the_rest_of_the_film_held_per_cm": 489, "bare_film": {"M's_neighbours_Å": "C 1.34, C 1.49, C 1.50", "X's_neighbours_Å": "H 1.09, C 1.34, C 1.52", "angles_at_X_from_M_degrees": [116, 128], "distances_Å": {"M–X": 1.34}, "Bader_charges": {"M": -0.13, "X": 0.02}, "gap_at_Γ_eV": {"r²SCAN+rVV10": 2.74, "PBE0-D3(BJ)": 4.3}}, "before the top": {"distances_Å": {"M–X": 1.35, "M–Y": 2.81, "Y–H": 0.97, "X–H": 1.86}, "Bader_charges": {"M": 0.07, "X": -0.25, "Y": -0.8, "H": 0.71}, "Y's_neighbours_Å": "H 0.97", "gap_at_Γ_eV": {"r²SCAN+rVV10": 2.73, "PBE0-D3(BJ)": 4.29}}, "top": {"distances_Å": {"M–X": 1.45, "M–Y": 2.44, "Y–H": 1.57, "X–H": 1.16}, "Bader_charges": {"M": -0.03, "X": -0.06, "Y": -0.78, "H": 0.31}, "gap_at_Γ_eV": {"r²SCAN+rVV10": 1.23, "PBE0-D3(BJ)": 2.73}}, "products": {"distances_Å": {"M–X": 1.54, "M–Y": 1.47, "Y–H": 2.11, "X–H": 1.09}, "Bader_charges": {"M": 0.46, "X": 0.0, "Y": -0.66, "H": 0.06}, "Y's_neighbours_Å": "C 1.47", "gap_at_Γ_eV": {"r²SCAN+rVV10": 2.74, "PBE0-D3(BJ)": 4.3}}, "atoms_about_M_at_the_top_Å": "C(M) 0.00 0.00 0.00; C(X) 1.10 -0.87 -0.34; C -0.64 0.70 -1.10; C -0.39 0.07 1.41; H(H) 0.41 -1.80 -0.39; H -0.72 -0.99 1.49; H -0.05 1.63 -1.17; H -0.37 0.17 -2.02; H 1.39 -0.72 -1.39; H 1.70 1.36 -0.65; F(Y) -1.12 -2.10 -0.56; H -2.46 -0.58 0.14; C 0.80 0.18 2.45; C 2.35 -1.04 0.56; C -2.15 1.01 -1.13; C -1.58 0.83 2.00; C -2.97 0.39 0.04; C 2.74 1.27 -0.35; C 2.90 0.42 0.92; C 1.97 -1.89 1.77; C 3.44 -1.61 -0.27; H -3.12 -1.99 1.02; H -1.08 -3.30 1.68; C 3.83 -0.86 -1.52; H 3.25 -1.26 -2.37; H 1.22 -3.86 -1.68; H -0.47 -4.36 -0.18; H -2.20 -3.70 -1.05", "rates": {"25 °C": {"log10_prefactor_per_s": 13.5, "log10_rate_once_there_per_s": -2.1, "log10_rate_at_1_bar_per_s": -2.5, "its_range_over_the_methods": [-7.7, -2.5], "free_energy_of_reaction_eV": -0.28}, "400 °C": {"log10_prefactor_per_s": 13.0, "log10_rate_once_there_per_s": 6.1, "log10_rate_at_1_bar_per_s": 2.2, "its_range_over_the_methods": [-0.1, 2.2], "free_energy_of_reaction_eV": 0.33}, "900 °C": {"log10_prefactor_per_s": 12.8, "log10_rate_once_there_per_s": 8.9, "log10_rate_at_1_bar_per_s": 3.9, "its_range_over_the_methods": [2.6, 3.9], "free_energy_of_reaction_eV": 1.14}}}}, {"cell": 2, "atoms_M_and_X": [3, 36], "chosen_for": "being typical", "outcome": "The path has one saddle. The barrier counts from another minimum of the molecule's, which lies 0.03 eV under the path's start. M and X stay bonded in the products.", "over_the_free_gas_and_the_bare_film_eV": {"before the top": {"r²SCAN+rVV10": 0.98, "r²SCAN": 1.17, "rev-vdW-DF2": 1.11, "PBE0-D3(BJ)": 1.17}, "top": {"r²SCAN+rVV10": 1.78, "r²SCAN": 1.97, "rev-vdW-DF2": 1.85, "PBE0-D3(BJ)": 2.06}, "products": {"r²SCAN+rVV10": -0.03, "r²SCAN": 0.15, "rev-vdW-DF2": 0.17, "PBE0-D3(BJ)": 0.1}}, "barrier_eV": {"r²SCAN+rVV10": 0.8, "r²SCAN": 0.8, "rev-vdW-DF2": 0.74, "PBE0-D3(BJ)": 0.89}, "r²SCAN+rVV10": {"zero-point_energies_to_add_eV": {"before the top": 0.06, "top": -0.03, "products": 0.16}, "top's_imaginary_wavenumber_with_the_rest_of_the_film_held_per_cm": 1204, "bare_film": {"M's_neighbours_Å": "C 1.34, C 1.49, C 1.58", "X's_neighbours_Å": "H 1.08, C 1.34, C 1.47", "angles_at_X_from_M_degrees": [118, 118], "distances_Å": {"M–X": 1.34}, "Bader_charges": {"M": -0.2, "X": 0.08}, "gap_at_Γ_eV": {"r²SCAN+rVV10": 2.04, "PBE0-D3(BJ)": 3.52}}, "before the top": {"distances_Å": {"M–X": 1.33, "M–Y": 2.54, "Y–H": 0.99, "X–H": 2.66}, "Bader_charges": {"M": -0.17, "X": 0.16, "Y": -0.78, "H": 0.65}, "Y's_neighbours_Å": "H 0.99", "gap_at_Γ_eV": {"r²SCAN+rVV10": 1.89, "PBE0-D3(BJ)": 3.38}}, "top": {"distances_Å": {"M–X": 1.4, "M–Y": 2.18, "Y–H": 1.38, "X–H": 1.26}, "Bader_charges": {"M": -0.04, "X": -0.08, "Y": -0.73, "H": 0.41}, "gap_at_Γ_eV": {"r²SCAN+rVV10": 1.53, "PBE0-D3(BJ)": 3.01}}, "products": {"distances_Å": {"M–X": 1.5, "M–Y": 1.43, "Y–H": 2.43, "X–H": 1.08}, "Bader_charges": {"M": 0.48, "X": 0.06, "Y": -0.67, "H": 0.0}, "Y's_neighbours_Å": "C 1.43", "gap_at_Γ_eV": {"r²SCAN+rVV10": 1.98, "PBE0-D3(BJ)": 3.46}}, "atoms_about_M_at_the_top_Å": "C(M) 0.00 0.00 0.00; C(X) -0.52 1.30 0.08; C 0.72 -0.31 -1.26; C -0.37 -1.03 1.12; H(H) 0.68 1.47 0.42; H -0.65 1.79 -0.88; F(Y) 1.89 0.85 0.67; C -1.76 -1.44 0.67; C 0.28 -1.38 -1.93; H -1.85 0.55 1.42; C -1.47 1.53 1.20; C 0.62 -2.17 0.93; H 1.49 0.11 2.09; C 1.74 0.67 -1.87; H 1.56 1.65 -1.42; C -1.85 -2.01 -0.53; C -0.41 -0.61 2.69; C -0.56 -2.46 -1.19; C 0.47 -2.92 -0.18; C 0.90 0.14 3.01; H 2.60 -1.49 1.09; H -3.14 0.32 -0.99; C -0.86 2.11 2.58; H 3.35 -0.55 -0.89; C 0.63 1.66 3.06; C 3.21 0.36 -1.47; C -2.76 2.34 0.92; H -0.19 3.65 -0.85; H -2.39 2.73 -1.20; C 0.51 3.78 -0.03; H 3.41 1.74 0.60; C -3.22 2.44 -0.55; C 1.85 3.80 -0.16; C 0.13 4.05 1.35; H 4.35 0.73 1.67; C 4.26 1.75 1.27", "rates": {"25 °C": {"log10_prefactor_per_s": 14.3, "log10_rate_once_there_per_s": 0.8, "log10_rate_at_1_bar_per_s": -23.9, "its_range_over_the_methods": [-28.7, -23.9], "free_energy_of_reaction_eV": 0.56}, "400 °C": {"log10_prefactor_per_s": 13.7, "log10_rate_once_there_per_s": 7.7, "log10_rate_at_1_bar_per_s": -7.6, "its_range_over_the_methods": [-9.7, -7.6], "free_energy_of_reaction_eV": 1.18}, "900 °C": {"log10_prefactor_per_s": 13.5, "log10_rate_once_there_per_s": 10.1, "log10_rate_at_1_bar_per_s": -1.9, "its_range_over_the_methods": [-3.1, -1.9], "free_energy_of_reaction_eV": 2.0}}}}, {"cell": 2, "atoms_M_and_X": [20, 10], "chosen_for": "being typical", "outcome": "The path has one saddle. M and X stay bonded in the products.", "over_the_free_gas_and_the_bare_film_eV": {"before the top": {"r²SCAN+rVV10": -0.56, "r²SCAN": -0.4, "rev-vdW-DF2": -0.49, "PBE0-D3(BJ)": -0.46}, "top": {"r²SCAN+rVV10": 1.76, "r²SCAN": 1.93, "rev-vdW-DF2": 1.73, "PBE0-D3(BJ)": 2.01}, "products": {"r²SCAN+rVV10": 0.49, "r²SCAN": 0.65, "rev-vdW-DF2": 0.61, "PBE0-D3(BJ)": 0.55}}, "barrier_eV": {"r²SCAN+rVV10": 2.32, "r²SCAN": 2.33, "rev-vdW-DF2": 2.22, "PBE0-D3(BJ)": 2.47}, "r²SCAN+rVV10": {"zero-point_energies_to_add_eV": {"before the top": 0.05, "top": -0.01, "products": 0.15}, "top's_imaginary_wavenumber_with_the_rest_of_the_film_held_per_cm": 703, "bare_film": {"M's_neighbours_Å": "C 1.32, C 1.51, C 1.55", "X's_neighbours_Å": "C 1.32, C 1.49, C 1.49", "angles_at_X_from_M_degrees": [116, 126], "distances_Å": {"M–X": 1.32}, "Bader_charges": {"M": 0.12, "X": -0.22}, "gap_at_Γ_eV": {"r²SCAN+rVV10": 2.04, "PBE0-D3(BJ)": 3.52}}, "before the top": {"distances_Å": {"M–X": 1.32, "M–Y": 3.66, "Y–H": 0.95, "X–H": 2.83}, "Bader_charges": {"M": 0.04, "X": -0.14, "Y": -0.8, "H": 0.74}, "Y's_neighbours_Å": "H 0.95", "gap_at_Γ_eV": {"r²SCAN+rVV10": 1.96, "PBE0-D3(BJ)": 3.44}}, "top": {"distances_Å": {"M–X": 1.42, "M–Y": 2.19, "Y–H": 1.53, "X–H": 1.14}, "Bader_charges": {"M": 0.02, "X": -0.05, "Y": -0.71, "H": 0.32}, "gap_at_Γ_eV": {"r²SCAN+rVV10": 1.13, "PBE0-D3(BJ)": 2.64}}, "products": {"distances_Å": {"M–X": 1.51, "M–Y": 1.44, "Y–H": 1.99, "X–H": 1.09}, "Bader_charges": {"M": 0.47, "X": 0.03, "Y": -0.66, "H": 0.04}, "Y's_neighbours_Å": "C 1.44", "gap_at_Γ_eV": {"r²SCAN+rVV10": 1.95, "PBE0-D3(BJ)": 3.43}}, "atoms_about_M_at_the_top_Å": "C(M) 0.00 0.00 0.00; C(X) -0.86 -0.28 1.10; C 0.67 -1.11 -0.76; C -0.24 1.44 -0.52; H(H) -0.07 -0.01 1.88; H 0.65 2.02 -0.26; F(Y) 1.28 0.67 1.64; C 0.50 -0.79 -2.19; C -1.97 0.75 1.17; C -1.45 1.97 0.35; C -1.45 -1.66 1.32; C 2.18 -1.30 -0.40; C -0.45 1.50 -2.05; C 0.08 -2.61 -0.51; C -0.08 0.39 -2.76; C -1.24 -2.55 0.11; H 2.67 0.72 -0.91; H 2.19 -1.89 0.53; C 2.98 -0.04 -0.18; H -2.93 -0.11 -0.57; H 2.87 0.37 0.82; C -3.11 -0.04 0.52; C -2.95 -1.42 1.20; C -0.98 -2.16 2.67; C -2.38 1.00 2.59; C 0.55 2.77 3.16; H 0.68 1.91 3.82; C -1.26 -1.69 3.92", "rates": {"25 °C": {"log10_prefactor_per_s": 12.7, "log10_rate_once_there_per_s": -26.5, "log10_rate_at_1_bar_per_s": -26.5, "its_range_over_the_methods": [-29.1, -24.8], "free_energy_of_reaction_eV": 1.08}, "400 °C": {"log10_prefactor_per_s": 12.1, "log10_rate_once_there_per_s": -5.3, "log10_rate_at_1_bar_per_s": -7.5, "its_range_over_the_methods": [-9.4, -7.2], "free_energy_of_reaction_eV": 1.71}, "900 °C": {"log10_prefactor_per_s": 11.9, "log10_rate_once_there_per_s": 1.9, "log10_rate_at_1_bar_per_s": -1.8, "its_range_over_the_methods": [-2.9, -1.6], "free_energy_of_reaction_eV": 2.54}}}}, {"cell": 2, "atoms_M_and_X": [22, 6], "chosen_for": "a low top", "outcome": "The path has one saddle. M and X stay bonded in the products.", "over_the_free_gas_and_the_bare_film_eV": {"before the top": {"r²SCAN+rVV10": -0.45, "r²SCAN": -0.28, "rev-vdW-DF2": -0.34, "PBE0-D3(BJ)": -0.34}, "top": {"r²SCAN+rVV10": 0.6, "r²SCAN": 0.78, "rev-vdW-DF2": 0.6, "PBE0-D3(BJ)": 0.96}, "products": {"r²SCAN+rVV10": -0.08, "r²SCAN": 0.1, "rev-vdW-DF2": 0.02, "PBE0-D3(BJ)": 0.1}}, "barrier_eV": {"r²SCAN+rVV10": 1.04, "r²SCAN": 1.06, "rev-vdW-DF2": 0.94, "PBE0-D3(BJ)": 1.31}, "r²SCAN+rVV10": {"zero-point_energies_to_add_eV": {"before the top": 0.06, "top": 0.05, "products": 0.13}, "top's_imaginary_wavenumber_with_the_rest_of_the_film_held_per_cm": 122, "bare_film": {"M's_neighbours_Å": "C 1.35, C 1.46, C 1.49", "X's_neighbours_Å": "C 1.35, C 1.57, C 1.57", "angles_at_X_from_M_degrees": [109, 115], "distances_Å": {"M–X": 1.35}, "Bader_charges": {"M": 0.01, "X": -0.12}, "gap_at_Γ_eV": {"r²SCAN+rVV10": 2.04, "PBE0-D3(BJ)": 3.52}}, "before the top": {"distances_Å": {"M–X": 1.36, "M–Y": 2.88, "Y–H": 0.97, "X–H": 1.92}, "Bader_charges": {"M": -0.02, "X": -0.16, "Y": -0.8, "H": 0.71}, "Y's_neighbours_Å": "H 0.97", "gap_at_Γ_eV": {"r²SCAN+rVV10": 2.02, "PBE0-D3(BJ)": 3.5}}, "top": {"distances_Å": {"M–X": 1.48, "M–Y": 2.47, "Y–H": 1.94, "X–H": 1.11}, "Bader_charges": {"M": 0.01, "X": -0.04, "Y": -0.79, "H": 0.18}, "gap_at_Γ_eV": {"r²SCAN+rVV10": 0.82, "PBE0-D3(BJ)": 2.17}}, "products": {"distances_Å": {"M–X": 1.54, "M–Y": 1.5, "Y–H": 2.09, "X–H": 1.1}, "Bader_charges": {"M": 0.4, "X": -0.01, "Y": -0.64, "H": 0.04}, "Y's_neighbours_Å": "C 1.50", "gap_at_Γ_eV": {"r²SCAN+rVV10": 2.07, "PBE0-D3(BJ)": 3.55}}, "atoms_about_M_at_the_top_Å": "C(M) 0.00 0.00 0.00; C 1.05 -0.43 -0.85; C 0.52 1.11 0.81; C(X) -1.41 -0.41 0.14; H(H) -1.30 -1.02 1.06; H -0.63 -1.98 -0.82; C 2.22 0.06 -0.34; C 2.04 0.94 0.87; C -1.61 -1.55 -0.98; C -0.26 1.31 2.05; F(Y) 0.29 -2.11 1.24; H -1.10 1.00 -1.98; C 0.31 2.52 0.11; C -2.33 0.84 0.62; C 0.97 -1.36 -2.01; H 0.46 2.45 -0.98; H -0.36 0.40 2.65; C -1.57 1.85 1.52; H 0.80 -2.35 -1.57; C -1.63 -1.01 -2.42; C -1.96 0.49 -2.42; H -3.15 0.36 1.17; C -2.97 1.75 -0.47; C -3.16 0.85 -1.63; H 0.35 -2.01 3.17; C -2.38 -2.85 -0.80; H -1.90 -3.37 0.05; H 1.09 -4.06 0.70; H -3.91 -1.90 0.37; H -1.91 -2.95 2.87; C 0.99 -1.88 4.04; H 0.03 -3.76 3.27; H 2.03 -4.00 2.69", "rates": {"25 °C": {"log10_prefactor_per_s": 12.5, "log10_rate_once_there_per_s": -5.1, "log10_rate_at_1_bar_per_s": -5.4, "its_range_over_the_methods": [-11.3, -5.1], "free_energy_of_reaction_eV": 0.47}, "400 °C": {"log10_prefactor_per_s": 12.4, "log10_rate_once_there_per_s": 4.6, "log10_rate_at_1_bar_per_s": 0.8, "its_range_over_the_methods": [-2.0, 0.8], "free_energy_of_reaction_eV": 1.09}, "900 °C": {"log10_prefactor_per_s": 12.4, "log10_rate_once_there_per_s": 7.9, "log10_rate_at_1_bar_per_s": 2.9, "its_range_over_the_methods": [1.3, 2.9], "free_energy_of_reaction_eV": 1.89}}}}, {"cell": 3, "atoms_M_and_X": [24, 32], "chosen_for": "being typical", "outcome": "The path has one saddle. M and X stay bonded in the products.", "over_the_free_gas_and_the_bare_film_eV": {"before the top": {"r²SCAN+rVV10": -0.42, "r²SCAN": -0.27, "rev-vdW-DF2": -0.34, "PBE0-D3(BJ)": -0.31}, "top": {"r²SCAN+rVV10": 1.69, "r²SCAN": 1.89, "rev-vdW-DF2": 1.72, "PBE0-D3(BJ)": 2.05}, "products": {"r²SCAN+rVV10": -0.15, "r²SCAN": 0.04, "rev-vdW-DF2": 0.0, "PBE0-D3(BJ)": 0.01}}, "barrier_eV": {"r²SCAN+rVV10": 2.11, "r²SCAN": 2.15, "rev-vdW-DF2": 2.06, "PBE0-D3(BJ)": 2.36}, "r²SCAN+rVV10": {"zero-point_energies_to_add_eV": {"before the top": 0.05, "top": 0.0, "products": 0.15}, "top's_imaginary_wavenumber_with_the_rest_of_the_film_held_per_cm": 695, "bare_film": {"M's_neighbours_Å": "C 1.35, C 1.46, C 1.51", "X's_neighbours_Å": "H 1.09, C 1.35, C 1.51", "angles_at_X_from_M_degrees": [120, 124], "distances_Å": {"M–X": 1.35}, "Bader_charges": {"M": -0.13, "X": 0.1}, "gap_at_Γ_eV": {"r²SCAN+rVV10": 2.22, "PBE0-D3(BJ)": 3.67}}, "before the top": {"distances_Å": {"M–X": 1.35, "M–Y": 5.33, "Y–H": 0.95, "X–H": 5.57}, "Bader_charges": {"M": 0.07, "X": -0.11, "Y": -0.8, "H": 0.76}, "Y's_neighbours_Å": "H 0.95", "gap_at_Γ_eV": {"r²SCAN+rVV10": 2.22, "PBE0-D3(BJ)": 3.67}}, "top": {"distances_Å": {"M–X": 1.44, "M–Y": 2.33, "Y–H": 1.54, "X–H": 1.17}, "Bader_charges": {"M": 0.0, "X": -0.11, "Y": -0.74, "H": 0.3}, "gap_at_Γ_eV": {"r²SCAN+rVV10": 1.22, "PBE0-D3(BJ)": 2.68}}, "products": {"distances_Å": {"M–X": 1.52, "M–Y": 1.45, "Y–H": 2.46, "X–H": 1.09}, "Bader_charges": {"M": 0.49, "X": 0.03, "Y": -0.66, "H": -0.02}, "Y's_neighbours_Å": "C 1.45", "gap_at_Γ_eV": {"r²SCAN+rVV10": 2.3, "PBE0-D3(BJ)": 3.77}}, "atoms_about_M_at_the_top_Å": "C(M) 0.00 0.00 0.00; C 1.12 -0.89 0.03; C(X) -1.01 0.04 1.03; C -0.02 0.99 -1.09; H(H) -1.60 -0.68 0.33; H -0.77 -0.47 1.96; H 1.96 0.83 0.50; F(Y) -1.71 -1.06 -1.16; C 1.77 -1.21 -1.13; C 0.80 2.29 -0.48; C -1.43 1.57 -1.27; C 0.33 0.37 -2.46; C 1.72 -1.36 1.33; C -1.93 1.26 1.18; H -2.14 0.75 -1.39; H 1.07 -1.15 2.18; C 2.00 1.90 0.47; H -0.67 0.01 -2.73; C -1.64 2.28 0.09; C 1.12 -0.97 -2.45; H -1.31 -2.54 0.83; H -1.68 1.73 2.14; C 0.26 -2.21 -2.71; C -3.36 0.84 1.26; C -2.36 -2.86 0.83; H -2.96 -2.05 1.28; H -3.55 -0.03 1.88; H -3.97 -0.67 -0.50; C -2.77 -3.07 -0.60; C -1.89 -3.64 -1.45; C -0.70 -2.26 -3.65; H -4.19 -0.86 -2.19; C -4.55 -1.23 -1.23; C -4.15 -2.73 -1.06", "rates": {"25 °C": {"log10_prefactor_per_s": 12.7, "log10_rate_once_there_per_s": -22.9, "log10_rate_at_1_bar_per_s": -23.1, "its_range_over_the_methods": [-28.8, -23.1], "free_energy_of_reaction_eV": 0.43}, "400 °C": {"log10_prefactor_per_s": 12.2, "log10_rate_once_there_per_s": -3.6, "log10_rate_at_1_bar_per_s": -6.9, "its_range_over_the_methods": [-9.6, -6.9], "free_energy_of_reaction_eV": 1.05}, "900 °C": {"log10_prefactor_per_s": 12.0, "log10_rate_once_there_per_s": 2.9, "log10_rate_at_1_bar_per_s": -1.4, "its_range_over_the_methods": [-3.0, -1.4], "free_energy_of_reaction_eV": 1.87}}}}, {"cell": 3, "atoms_M_and_X": [33, 13], "chosen_for": "low products", "outcome": "The path has one saddle. The barrier counts from another minimum of the molecule's, which lies 0.05 eV under the path's start. M and X stay bonded in the products.", "over_the_free_gas_and_the_bare_film_eV": {"before the top": {"r²SCAN+rVV10": -0.42, "r²SCAN": -0.27, "rev-vdW-DF2": -0.34, "PBE0-D3(BJ)": -0.32}, "top": {"r²SCAN+rVV10": 2.03, "r²SCAN": 2.21, "rev-vdW-DF2": 1.98, "PBE0-D3(BJ)": 2.35}, "products": {"r²SCAN+rVV10": -1.34, "r²SCAN": -1.18, "rev-vdW-DF2": -1.16, "PBE0-D3(BJ)": -1.29}}, "barrier_eV": {"r²SCAN+rVV10": 2.45, "r²SCAN": 2.48, "rev-vdW-DF2": 2.32, "PBE0-D3(BJ)": 2.67}, "r²SCAN+rVV10": {"zero-point_energies_to_add_eV": {"before the top": 0.05, "top": -0.07, "products": 0.17}, "top's_imaginary_wavenumber_with_the_rest_of_the_film_held_per_cm": 1241, "bare_film": {"M's_neighbours_Å": "H 1.09, C 1.37, C 1.58", "X's_neighbours_Å": "C 1.37, C 1.52, C 1.53", "angles_at_X_from_M_degrees": [108, 127], "distances_Å": {"M–X": 1.37}, "Bader_charges": {"M": -0.1, "X": 0.04}, "gap_at_Γ_eV": {"r²SCAN+rVV10": 2.22, "PBE0-D3(BJ)": 3.67}}, "before the top": {"distances_Å": {"M–X": 1.37, "M–Y": 3.47, "Y–H": 0.95, "X–H": 5.17}, "Bader_charges": {"M": -0.1, "X": 0.04, "Y": -0.78, "H": 0.73}, "Y's_neighbours_Å": "H 0.95", "gap_at_Γ_eV": {"r²SCAN+rVV10": 2.22, "PBE0-D3(BJ)": 3.67}}, "top": {"distances_Å": {"M–X": 1.42, "M–Y": 2.51, "Y–H": 1.59, "X–H": 1.3}, "Bader_charges": {"M": -0.04, "X": -0.16, "Y": -0.77, "H": 0.36}, "gap_at_Γ_eV": {"r²SCAN+rVV10": 1.58, "PBE0-D3(BJ)": 3.09}}, "products": {"distances_Å": {"M–X": 1.62, "M–Y": 1.43, "Y–H": 3.16, "X–H": 1.06}, "Bader_charges": {"M": 0.48, "X": -0.03, "Y": -0.67, "H": 0.06}, "Y's_neighbours_Å": "C 1.43", "gap_at_Γ_eV": {"r²SCAN+rVV10": 2.16, "PBE0-D3(BJ)": 3.6}}, "atoms_about_M_at_the_top_Å": "C(M) 0.00 0.00 0.00; H -0.72 -0.71 -0.41; C(X) 0.78 0.81 -0.88; C 0.34 0.23 1.46; H(H) -0.31 0.73 -1.58; H 1.67 -1.15 -0.39; C 1.81 0.48 1.08; C 1.72 1.65 0.12; F(Y) -0.89 -0.58 -2.28; C 2.38 -0.84 0.37; C -0.49 1.43 2.18; C 1.60 0.40 -2.15; H 1.13 2.44 0.57; C 0.39 -0.84 2.61; H 1.34 -0.64 -2.36; H 1.16 -2.35 1.11; C -0.82 2.37 -2.67; C 3.16 0.42 -1.84; C -0.90 3.26 -1.58; C -1.89 1.53 -2.97; C 1.29 1.20 -3.42; C 3.23 2.13 0.02; C -3.01 1.55 -2.16; H -3.64 -0.37 -1.73; C 0.39 2.24 -3.54; H -0.01 -0.63 -4.21; H -1.80 0.81 -3.78; H -3.39 -1.39 -3.50; H -1.81 -2.35 -4.50", "rates": {"25 °C": {"log10_prefactor_per_s": 13.8, "log10_rate_once_there_per_s": -27.5, "log10_rate_at_1_bar_per_s": -27.8, "its_range_over_the_methods": [-32.8, -26.5], "free_energy_of_reaction_eV": -0.75}, "400 °C": {"log10_prefactor_per_s": 12.7, "log10_rate_once_there_per_s": -5.7, "log10_rate_at_1_bar_per_s": -8.9, "its_range_over_the_methods": [-11.3, -8.5], "free_energy_of_reaction_eV": -0.13}, "900 °C": {"log10_prefactor_per_s": 12.3, "log10_rate_once_there_per_s": 1.8, "log10_rate_at_1_bar_per_s": -2.5, "its_range_over_the_methods": [-3.9, -2.3], "free_energy_of_reaction_eV": 0.68}}}}], "run_times": ["r²SCAN+rVV10 relaxation of the film alone, in VASP, 3 runs (150 atoms): 166 to 222 s each on 16 vCPUs (AMD EPYC).", "a search for the reaction's paths with the learned potential PET-MAD and D3(BJ), 3 runs (152 atoms): 7,712 to 11,810 s each on 8 vCPUs (AMD EPYC).", "r²SCAN+rVV10 search for the saddle and its two sides, in VASP, with the learned potential PET-MAD choosing the steps, 6 runs (152 atoms): 1,225 to 1,716 s each on 16 vCPUs (AMD EPYC).", "r²SCAN+rVV10 relaxation of the products, in VASP, with the learned potential PET-MAD choosing the steps, 6 runs (152 atoms): 129 to 188 s each on 16 vCPUs (AMD EPYC, Intel Xeon).", "single points in r²SCAN+rVV10, then rev-vdW-DF2, then r²SCAN, then PBE0-D3(BJ), in VASP, 22 runs (2 to 152 atoms): 238 to 2,652 s each on 16 vCPUs (AMD EPYC, Intel Xeon).", "r²SCAN+rVV10 vibrations of the reacting atoms, by finite differences, in VASP, 24 runs (150 to 152 atoms): 351 to 1,820 s each on 16 vCPUs (AMD EPYC, Intel Xeon).", "r²SCAN+rVV10 single points with no spin, opposed spins and as a triplet, in VASP, 12 runs (152 atoms): 333 to 590 s each on 16 vCPUs (AMD EPYC, Intel Xeon).", "r²SCAN+rVV10 relaxation of the film once the gas is taken out, in VASP, with the learned potential PET-MAD choosing the steps, 6 runs (150 atoms): 153 to 272 s each on 16 vCPUs (AMD EPYC, Intel Xeon).", "r²SCAN+rVV10 relaxation and vibrations of the free gas, in VASP (2 atoms): 341 s on 16 vCPUs (Intel Xeon)."]}